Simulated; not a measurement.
{"formula": "Ba2MnTiS6", "space_group": "R-3m", "property": "lattice thermal conductivity", "of": {"temperature_K": 300}, "method": {"name": "harmonic phonons by finite displacements in r²SCAN", "program": "Our DFT code for the forces and phonopy 4.13 for the interpolation, with our own scripts for the force constants and sums", "known_error": "In our tests of r²SCAN, 11 of 136 crystals with a measured structure had an imaginary mode, and in 7 crystals whose lowest mode was at 20i to 73i cm⁻¹, VASP's lay within 9 cm⁻¹ of it."}, "notes": ["Its magnetic state has less symmetry than its space group, as has any distortion that comes with it, which can split modes, and where it makes two kinds of one named point, the softer is listed.", "The electrons are smeared by 0.15 eV, which weakens any anomaly that comes from the Fermi surface.", "The k-points can move a metal's low modes far: in our tests a denser mesh raised one by half in one metal, and made a large imaginary one real in another.", "The remaining notes are on the crystal's structure and ground state.", "r²SCAN can choose the wrong magnetic order, or give one to a crystal that really has none."], "caution": "Some of these results are doubtful; see the notes after them.", "values": {"conductivity_W_per_m_K": null}, "structure": {"cell": {"a": 6.772, "c": 33.907}, "sites": [["Ba", "6c", 0, 0, 0.1223], ["Ba", "6c", 0, 0, 0.2955], ["Mn", "3a", 0, 0, 0], ["Mn", "3b", 0, 0, 0.5], ["Ti", "6c", 0, 0, 0.4142], ["S", "18h", 0.1602, 0.8398, 0.4586], ["S", "18h", 0.1633, 0.8367, 0.0406]], "relaxed_in": "r²SCAN", "starting_structure": "a calculated one from the Alexandria database"}, "ground_state": {"method": "r²SCAN", "program": "our DFT code", "energy_above_hull_meV_per_atom": 55, "magnetic_order": "antiferromagnetic"}, "notes_on_the_results": {"notes": ["No conductivity was calculated, since the Boltzmann equation needs every phonon to be real.", "There are imaginary modes at 2 of the 6 wavevectors that were calculated. The lowest calculated mode is 38i cm⁻¹ at Γ. It has 100% of its kinetic energy on S, and moves the atoms mostly perpendicular to c. S moves furthest. So in r²SCAN the crystal would distort at 0 K, but that functional can invent such a mode in a magnetic metal. In our test it gave a stable ferromagnet (hcp Co) a mode of about 250i cm⁻¹ in two codes, where PBEsol has a real one at 266 cm⁻¹.", "The remaining notes are on the crystal's structure and ground state.", "Calculated moments can open a gap as narrow as this crystal's in one that is really a metal, as r²SCAN's do in TaSe₂, though a real gap may also be wider."]}, "run_times": {"this_property": ["Our DFT code, r²SCAN single point, 287 runs (spin-polarised): from 79 s (40 atoms, 60 k-points) to 29 min (80 atoms, 64 k-points) on 16 vCPUs, summing to 29 h.", "phonopy, phonon spectrum and thermal properties from given force constants (20 atoms): 2 s on 4 vCPUs (AMD EPYC).", "phonopy, phonon density of states from given force constants (20 atoms): 2 s on 4 vCPUs (AMD EPYC).", "Together these used 470 vCPU-hours."]}}